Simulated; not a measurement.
{"formula": "Na10EuSn12", "space_group": "I-43m", "property": "magnetic ground state among collinear orders", "method": {"name": "r²SCAN", "program": "dft", "known_error": "On compounds whose moments are Eu's in our tests, it told rightly whether a magnet has a net moment or is an antiferromagnet in 40 of 65, gave a net moment to 25 of the 51 antiferromagnets, and gave moments to all 6 that have no magnetic order. Its competing phases and elements may have used one too. Put on one zero, their energies agreed within 0.13 meV per atom in nine of ten, but about one magnetic run in fifty ended in another state."}, "notes": ["The moments are spins alone, and a site's is that within a sphere whose radius is about 0.4 of its atom's shortest bond.", "The values with spin–orbit coupling rest on a further run, with no atom moved and the spins started along c. All the others leave it out.", "r²SCAN puts Eu's filled 4f levels too high, which narrows the gap of a compound of divalent Eu or closes it, and its volume can be 5% too small.", "With spin–orbit coupling a gap in r²SCAN is usually too narrow, so it needn't be nearer the real one than the gap without."], "caution": "Some of these results are doubtful; see the notes after them.", "structure": {"cell": {"a": 11.233}, "sites": [["Na", "8c", 0.1942, 0.1942, 0.1942], ["Na", "12d", 0.25, 0.5, 0], ["Eu", "2a", 0, 0, 0], ["Sn", "24g", 0.0912, 0.0912, 0.7211]], "relaxed_in": "r²SCAN", "starting_structure": "a measured one from the Crystallography Open Database"}, "values": {"magnetic_order": "antiferromagnetic", "kind_of_order_is_decided_in_this_method": true, "net_moment_μB_per_formula_unit": 0.0, "site_moments_μB": {"Eu": [6.87, -6.87]}, "with_spin_orbit": {"sizes_of_spin_moments_μB": {"Eu": 6.84}}, "without_it_on_the_same_k_points": {"sizes_of_spin_moments_μB": {"Eu": 6.88}}, "list_of_orders": [{"order": "the ground state's order (spins opposed in all of the Eu–Eu pairs at 9.73 Å)", "energy_meV_per_magnetic_atom": -1.1}, {"order": "spins opposed in half of the Eu–Eu pairs at 9.73 Å", "energy_meV_per_magnetic_atom": -0.7}, {"order": "parallel spins", "energy_meV_per_magnetic_atom": 0}]}, "ground_state": {"method": "r²SCAN", "program": "dft", "energy_above_hull_meV_per_atom": 0}, "notes_on_the_results": {"notes": ["By their coarse meshes of k-points, the list's energies can be several meV off.", "Spins are opposed in all of the Eu–Eu pairs at 9.73 Å and in none at 11.23 Å. The spins form alternating (100) layers, 5.6 Å apart. With its spins parallel, the net moment is 7.00 μB per formula unit, which counts the spin outside the spheres too. The spins lie 9.7 Å or more apart and hardly couple, so they would be paramagnetic at all but the lowest temperatures.", "This is the lowest state found from three collinear starts. The list's distances and energies, per Eu, are from rougher runs with fewer k-points, on the structure relaxed from parallel spins. With the full k-points, and relaxed only where that promised a gain, this state lies 1.1 meV per Eu below parallel spins. Relaxing this order promised next to no gain, so its structure is the one to which the parallel start relaxed.", "The ground state's band edges weren't searched for again with spin–orbit coupling, so its gap with that may be too wide.", "At its size, the gap in r²SCAN is typically 20 to 40% too narrow, by our tests, and can be under half the real one."]}}